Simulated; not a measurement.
{"formula": "CrFe5Al6", "space_group": "Cmmm", "property": "electric field gradients and quadrupole couplings", "method": {"name": "r²SCAN", "program": "dft", "known_error": "In our tests on 74 crystals, none a known magnet or with a U, 83 quadrupole couplings lay typically 10% from the measured ones, but small ones can be far off, and in four salts with nearly degenerate d orbitals Fe's Mössbauer splittings were mostly 1.6 to 3 times too large."}, "notes": ["The gradients are for atoms at rest. Vzz is the tensor's principal value of largest size. A coupling is the size of eQVzz/h, for the isotope's tabulated quadrupole moment Q (Stone, IAEA, INDC(NDS)-0833, 2021). A site's number counts its element's sites in the structure's order.", "At Cr, Fe1, Fe2 and Fe3, a coarser mesh of k-points may change the gradient by up to a quarter, or by 0.04 × 10²¹ V/m² where it is small.", "The gradients are those of the magnetic state, whose order, uneven filling of the orbitals or slight distortion can give a site a gradient or an asymmetry that the structure's symmetry forbids. Where it makes a site's atoms differ, the largest is given. An NQR line leaves out the hyperfine field of that order, which would split it.", "The remaining notes are on the crystal's structure and ground state.", "r²SCAN puts the magnetic metals Cr, Fe and Co too low in energy beside many of their compounds, so one that has been made can seem unstable, most of all where that element is among its competing phases.", "r²SCAN can give a metal moments that are too large, or that the real one lacks, and can choose the wrong order."], "caution": "The crystal's structure or ground state is in some doubt; see the notes after the results.", "structure": {"cell": {"a": 3.779, "b": 11.369, "c": 7.274}, "sites": [["Cr", "2a", 0, 0, 0], ["Fe", "2d", 0, 0, 0.5], ["Fe", "4i", 0, 0.3295, 0], ["Fe", "4j", 0, 0.3308, 0.5], ["Al", "4l", 0, 0.5, 0.249], ["Al", "8n", 0, 0.1669, 0.2496]], "relaxed_in": "r²SCAN", "starting_structure": "a calculated one from the Alexandria database"}, "values": {"sites": {"Cr": {"Vzz_1e21_V_per_m2": 5.23, "asymmetry": 0.03, "isotope": "53Cr", "quadrupole_coupling_size_MHz": 19.0, "highest_NQR_line_MHz": 9.49}, "Fe1": {"Vzz_1e21_V_per_m2": 4.28, "asymmetry": 0.0}, "Fe2": {"Vzz_1e21_V_per_m2": 3.19, "asymmetry": 0.06}, "Fe3": {"Vzz_1e21_V_per_m2": 1.3, "asymmetry": 0.11}, "Al1": {"Vzz_1e21_V_per_m2": -0.87, "asymmetry": 0.52, "Vzz_axis": "along c", "isotope": "27Al", "quadrupole_coupling_size_MHz": 3.07, "highest_NQR_line_MHz": 0.879}, "Al2": {"Vzz_1e21_V_per_m2": -0.86, "asymmetry": 0.23, "Vzz_axis": "at 56° to its shortest bond (to Fe)", "isotope": "27Al", "quadrupole_coupling_size_MHz": 3.04, "highest_NQR_line_MHz": 0.902}}}, "ground_state": {"method": "r²SCAN", "program": "dft", "energy_above_hull_meV_per_atom": 35, "magnetic_order": "ferrimagnetic"}, "notes_on_the_results": {"notes": ["By Löwdin's projections, Al1's p orbital along the axis of Vzz holds 0.94 electrons, and the two across it 0.79 each on average; Al2's p orbital along the axis of Vzz holds 0.94 electrons, and the two across it 0.80 each on average. These counts move charge from anions to cations, so they compare only between sites with like neighbours, and to about 0.03 electron. In our tests an imbalance of under 0.2 electron followed the gradient poorly.", "The remaining notes are on the crystal's structure and ground state.", "The crystal's relaxation moved far from the starting structure.", "Against the structure on which the magnetic orders were first compared, the lowest one's relaxation strains the crystal by up to 7.0% and shifts atoms by up to 0.07 Å."]}, "run_times": {"this_property": ["r²SCAN single point with electric field gradients, 2 runs (12 atoms, spin-polarised): 38 s (540 k-points) and 56 s (1,152 k-points) on 16 vCPUs (AMD EPYC).", "r²SCAN single point (12 atoms, 540 k-points, spin-polarised): 45 s on 16 vCPUs (AMD EPYC).", "Together these used 37 vCPU-minutes."]}}